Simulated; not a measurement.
{"formula": "Ba2HfS4", "space_group": "I4/mmm", "property": "pair of antisites", "of": {"defect": "Ba and Hf on each other's sites", "charge": 0}, "method": {"name": "r²SCAN+rVV10 supercell, relaxed in a fixed cell", "program": "dft", "known_error": "It wasn't checked against measurement; in our tests larger cells changed it by up to 0.52 eV, and may change it by more where the two atoms aren't neighbours or leave their sites."}, "notes": ["Only the neutral defect was calculated, though in a crystal with a gap a charged one may cost less.", "The values leave out spin–orbit coupling.", "The remaining notes are on the crystal's structure and ground state.", "The gap in r²SCAN+rVV10 is typically 20 to 30% too narrow, by our tests."], "caution": "Some of these results are doubtful; see the notes after them.", "structure": {"cell": {"a": 4.924, "c": 15.735}, "sites": [["Ba", "4e", 0, 0, 0.3579], ["Hf", "2a", 0, 0, 0], ["S", "4c", 0, 0.5, 0], ["S", "4e", 0, 0, 0.1626]], "relaxed_in": "r²SCAN+rVV10", "starting_structure": "a calculated one from the Materials Project"}, "values": {"energy_to_exchange_two_nearby_atoms_eV": null}, "ground_state": {"method": "r²SCAN+rVV10", "program": "dft", "energy_above_hull_meV_per_atom": 1, "magnetic_order": "none"}, "notes_on_the_results": {"notes": ["Its energy isn't settled. Of the 32 atoms over 5.5 Å away, it moves 2 by more than the 0.5 Å that is allowed. The largest such move is S's 1.12 Å, so the supercell may be too small for it, or the crystal unstable. In a supercell of 63 atoms that repeats every 13.1 Å, the calculation gave 4.35 eV for the exchange of Ba–Hf (4.14 Å). A lone swap's energy in this crystal may be very different, so nothing here counts as a value. A learned potential (PET-OMat) gave DFT its first guess."]}, "run_times": {"this_property": ["The learned potential PET-OMat, relaxations of a supercell with an antisite pair (63 atoms, 1 defect position): 44 s on 16 vCPUs (AMD EPYC).", "r²SCAN+rVV10 relaxation in a fixed cell, 3 runs (63 atoms, 4 k-points): from 36 s (6 steps) to 42 s (8 steps) on 16 vCPUs (AMD EPYC), summing to 2.0 min.", "r²SCAN+rVV10 single point, 5 runs (63 atoms): from 22 s to 38 s (both of those: 4 k-points, spin-polarised) on 16 vCPUs (AMD EPYC), summing to 2.6 min.", "r²SCAN+rVV10 single point, 2 runs (7 atoms): 5 s (72 k-points) and 5 s (36 k-points) on 4 vCPUs.", "Together these used 85 vCPU-minutes.", "Its runs, timed or not, include those on the perfect crystal."]}}